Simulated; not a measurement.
{"formula": "CaAgIn3", "space_group": "I4mm", "property": "Bader charges", "method": {"name": "r²SCAN, with Bader's analysis of the density", "program": "our DFT code", "known_error": "In our tests on over 100 crystals, our DFT code's and VASP's mean charges of an element differed by 0.01 e in the median, and by about 0.3 e at most, in perchlorates, where our DFT code's match a calculation with all the electrons."}, "notes": ["Sites are numbered by element in the order of the structure's list, and are given only where an element's atoms differ by 0.05 e or more.", "A Bader charge is not an oxidation state: in a salt it's usually smaller, and in an alloy it also counts how the atoms share the space.", "Our own script averages the atoms' charges, and gives any maximum of the density on a bond between two like atoms of a non-metal or metalloid to those atoms.", "Electrons between the atoms, as in an electride, count as an atom's unless the density has a maximum there."], "values": {"mean_charges_e": {"Ca": 1.43, "Ag": -0.81, "In": -0.21}, "charges_of_unlike_sites_e": {"In1": -0.48, "In2": -0.07}, "mean_basin_volumes_Å3": {"Ca": 16.4, "Ag": 27.0, "In": 27.9}}, "structure": {"cell": {"a": 4.432, "c": 12.93}, "sites": [["Ca", "2a", 0, 0, 0], ["Ag", "2a", 0, 0, 0.4078], ["In", "2a", 0, 0, 0.6152], ["In", "4b", 0, 0.5, 0.2703]], "relaxed_in": "r²SCAN", "starting_structure": "a calculated one from the Alexandria database"}, "ground_state": {"method": "r²SCAN", "program": "our DFT code", "energy_above_hull_meV_per_atom": 34, "magnetic_order": "none"}, "run_times": {"this_property": ["Our DFT code, r²SCAN single point with Bader charges (5 atoms, 800 k-points): 16 s on 4 vCPUs (AMD EPYC)."]}}